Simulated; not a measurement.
{"formula": "YRh3Si7", "space_group": "R-3c", "property": "Bader charges", "method": {"name": "r²SCAN, with Bader's analysis of the density", "program": "our DFT code", "known_error": "In our tests on over 100 crystals, our DFT code's and VASP's mean charges of an element differed by 0.01 e in the median, and by about 0.3 e at most, in perchlorates, where our DFT code's match a calculation with all the electrons."}, "notes": ["Sites are numbered by element in the order of the structure's list, and are given only where an element's atoms differ by 0.05 e or more.", "A Bader charge is not an oxidation state: in a salt it's usually smaller, and in an alloy it also counts how the atoms share the space.", "Our own script averages the atoms' charges, and gives any maximum of the density on a bond between two like atoms of a non-metal or metalloid to those atoms.", "Electrons between the atoms, as in an electride, count as an atom's unless the density has a maximum there."], "values": {"mean_charges_e": {"Y": 1.79, "Rh": -1.25, "Si": 0.28}, "charges_of_unlike_sites_e": {"Si1": 0.55, "Si2": 0.24}, "mean_basin_volumes_Å3": {"Y": 13.8, "Rh": 18.7, "Si": 13.6}}, "structure": {"cell": {"a": 7.594, "c": 19.873}, "sites": [["Y", "6b", 0, 0, 0], ["Rh", "18e", 0.3203, 0, 0.25], ["Si", "6a", 0, 0, 0.25], ["Si", "36f", 0.0114, 0.2008, 0.1374]], "relaxed_in": "r²SCAN", "starting_structure": "a calculated one from the Alexandria database"}, "ground_state": {"method": "r²SCAN", "program": "our DFT code", "energy_above_hull_meV_per_atom": 5, "magnetic_order": "none"}, "run_times": {"this_property": ["Our DFT code, r²SCAN single point with Bader charges (22 atoms, 320 k-points): 26 s on 16 vCPUs (AMD EPYC)."]}}